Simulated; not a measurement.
{"formula": "BaSeS3", "space_group": "P2_1/m", "property": "band gap under pressure", "method": {"name": "r²SCAN+rVV10, from cells of slightly less and more volume with the shape and atoms relaxed, at 0 K", "program": "dft", "known_error": "In our tests of r²SCAN on nine mostly stiff crystals without moments, the gap's dE/d ln V was on average 1.0 eV from the measured one and its dE/dP 7 meV per GPa, though a soft crystal's error per GPa can be many times that."}, "notes": ["The remaining notes are on the crystal's structure and ground state.", "The gap in r²SCAN+rVV10 is typically 20 to 30% too narrow, by our tests."], "caution": "The crystal's structure or ground state is in some doubt; see the notes after the results.", "structure": {"cell": {"a": 5.759, "b": 6.669, "c": 7.301, "beta": 107.8}, "sites": [["Ba", "2e", 0.1851, 0.25, 0.2857], ["Se", "2e", 0.4625, 0.25, 0.8575], ["S", "2e", 0.8368, 0.25, 0.8405], ["S", "4f", 0.3069, 0.5116, 0.6809]], "relaxed_in": "r²SCAN+rVV10", "starting_structure": "a calculated one from the Alexandria database"}, "values": {"gap_slope_with_pressure_meV_per_GPa": -45.5, "gap_slope_with_log_volume_eV": 1.15, "least_direct_gap_slope_with_log_volume_eV": 1.15, "hydrostatic_bulk_modulus_GPa": 25.3}, "ground_state": {"method": "r²SCAN+rVV10", "program": "dft", "energy_above_hull_meV_per_atom": 71, "band_gap_eV": 1.3, "magnetic_order": "none"}, "notes_on_the_results": {"notes": ["With 2% less and more volume (steps of 0.02 in ln V), and the shape and atoms relaxed, the pressure changes by +0.54 and −0.47 GPa, which is a bulk modulus of 25.3 GPa. Each 1% of volume changes a by 0.25%, b by 0.16% and c by 0.71%, and the angles too.", "The r²SCAN+rVV10 gap changes by −22 meV when squeezed and by +24 meV when stretched, so dE/d ln V is 1.15 eV and dE/dP is −45.5 meV per GPa.", "The gap stays direct, so the least direct gap has nearly the same slope.", "The remaining notes are on the crystal's structure and ground state.", "Another structure of this formula, one built by analogy with a form of BaTeS₃, in space group Pnma, lies 36 meV per atom below the crystal."]}, "run_times": {"this_property": ["r²SCAN+rVV10 relaxation in a fixed cell, 7 runs (10 atoms, 150 k-points): from 8 s (4 steps) to 17 s (5 steps) on 16 vCPUs, summing to 84 s.", "r²SCAN+rVV10 single point with band energies, 3 runs (10 atoms, 36 k-points, bands at 64 k-points): 4 to 8 s each on 16 vCPUs (AMD EPYC), summing to 17 s.", "Together these used 27 vCPU-minutes."]}}